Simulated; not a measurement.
{"formula": "Cd2P6O17", "space_group": "P2_1/c", "property": "point defect", "of": {"defect": "interstitial H"}, "method": {"name": "r²SCAN supercell at one k-point, searched from several starting structures in PBEsol, corrected for its size, and set against HSE06's band edges", "program": "VASP 6.6.1, with our DFT code for the band edges and the permittivity, and pydefect 0.10.1 for the correction", "known_error": "Hydrogen's levels were 0.07 eV from measured ones on average in eight semiconductors, though in wide gaps it came out deep where a shallow state is also seen; formation energies were 0.5 eV off for Schottky and Frenkel pairs, nearly all in halides, and a like calculation of neutral oxygen vacancies was 0.8 eV off."}, "notes": ["Only its likeliest places were calculated, so a lower one may have been missed. Only the nearest neighbours are listed, so longer bonds may be left out. HSE06 often makes so wide a gap too narrow, by a few tenths of an eV or, in the widest, by over 2 eV, so levels may lie further from one edge or both than is given, and one just inside the true gap may be missed. The edges' error also passes into the formation energies of charged states, and of those with a shallow or localised carrier.", "The remaining notes are on the crystal's structure and ground state.", "The gap in r²SCAN is typically 20 to 30% too narrow, by our tests."], "caution": "Some of these results are doubtful; see the notes after them.", "values": {"host_band_gap_eV": 6.45, "stable_charges": [1, -1], "transition_levels": [{"charges": "+1/-1", "above_valence_band_eV": 3.98, "below_conduction_band_eV": 2.47}], "formation_energy_with_fermi_level_at_valence_band_top_eV": {"+1": -2.19, "-1": 5.76}, "formation_energy_with_fermi_level_in_mid_gap_eV": 1.03, "growth_for_these_energies": {"favours_the_defect": "most", "chemical_potentials_from_elements_at_0_K_eV": {"H": -0.71}, "in_equilibrium_with": ["H₂ gas at 1000 K and 1 bar"]}}, "structure": {"cell": {"a": 5.518, "b": 18.145, "c": 7.64, "beta": 111.66}, "sites": [["Cd", "4e", 0.4042, 0.0722, 0.6421], ["P", "4e", 0.0064, 0.0299, 0.1948], ["P", "4e", 0.2123, 0.6773, 0.0269], ["P", "4e", 0.2354, 0.6689, 0.4216], ["O", "2a", 0, 0, 0], ["O", "4e", 0.0115, 0.1178, 0.1578], ["O", "4e", 0.0136, 0.1275, 0.5345], ["O", "4e", 0.1019, 0.7402, 0.4605], ["O", "4e", 0.2392, 0.5117, 0.279], ["O", "4e", 0.2654, 0.0113, 0.3423], ["O", "4e", 0.3228, 0.6875, 0.2538], ["O", "4e", 0.442, 0.6651, 0.9751], ["O", "4e", 0.4503, 0.6396, 0.5841]], "relaxed_in": "r²SCAN", "starting_structure": "a measured one from the Crystallography Open Database"}, "ground_state": {"method": "r²SCAN", "program": "our DFT code", "energy_above_hull_meV_per_atom": 2, "magnetic_order": "none"}, "notes_on_the_results": {"notes": ["By its imaginary polar vibration the perfect crystal would distort at 0 K, and these numbers are for the undistorted form.", "Charges from +1 to −1 were calculated, in a supercell of 150 atoms whose images lie 10.9 Å apart. There, at one mean-value k-point, away from Γ, VASP relaxed eleven defect structures with PBEsol, and then, with r²SCAN, the best at each charge that the defect held. A relaxation stops, often at its first step in the second functional, once it is predicted to gain under 4 meV more in the first or 8 meV in the second, and that gain is counted. One that runs out of steps may have up to 50 meV left. The size correction (after Kumagai and Oba) uses a static permittivity taken as 4.6 to 8.6 by axis. In our DFT code's perturbation theory with r²SCAN a polar vibration is imaginary, at 31i cm⁻¹, so the crystal has no static permittivity of its own, and that vibration is taken as real and very soft.", "Aligned by the mean electrostatic potential, HSE06's valence-band top lies 0.85 eV below r²SCAN's, and its conduction-band bottom 0.38 eV above r²SCAN's, whose gap is 5.21 eV with the supercell's settings. Unless it is said below, a deep level stays put while those edges move, so its depth changes by that edge's shift.", "The level (+1/−1) takes more than one electron at once (negative U), and there the charge 0 lies 0.41 eV higher with its electron self-trapped (and its self-interaction taken out).", "At a charge of +1, it has 2 O at 1.13 to 1.36 Å. At a charge of −1, it has 1 P at 1.40 Å, and one P atom has moved 1.0 Å towards it.", "The following capture's numbers are only for information, and aren't settled, since one of its two states is never stable. At a charge of 0 the defect can capture a hole from the valence-band top, which frees 4.39 eV. The atoms then move, by 8.1 amu^½ Å in mass-weighted distance, and give 3.26 eV to phonons, so the emission peaks at 1.13 eV. Of that relaxation, 0.28 eV is the correction for the cell's size, mostly for the ions' polarisation beyond it. The motion and its forces are only those within the cell. By the forces that set off that motion, the phonons' mean energy is 66 meV, and so the Huang–Rhys factor is 49. That makes the band 1.09 eV wide at half its height in the cold, and 1.18 eV at 300 K. The two states' parabolas cross 0.10 eV up, which is the classical barrier to capture without light. Any error in HSE06's gap passes into these energies. This capture is at the level (+1/0), 4.39 eV above the valence-band top and 2.05 eV below the conduction-band bottom. That isn't among the levels above, since the state at a charge of 0 misses being stable by 0.41 eV where it comes nearest. In that state the electron traps itself. 36% of its orbital is on one P, with 48% in all on three O nearby. The P's 4 bonds to O, of 1.47 to 1.60 Å, lengthen by between 0.02 and 0.21 Å. At one O, the angle between its two bonds closes from 146° to 126°. A bond breaks between one H and one O, which part from 1.13 to 1.71 Å.", "With the Fermi level at the valence-band top, the formation energy is 2.20 eV at a charge of 0. By these runs that charge is never stable.", "H₂ is taken as no richer than at 1000 K and 1 bar, and all else is at 0 K. Steam and hydrogen's other gaseous compounds are counted only as solids at 0 K, so in a crystal that hydrogen reduces easily the true formation energy is higher. With the Fermi level less than 2.19 eV above the valence-band top, or less than 0.68 eV below the conduction-band bottom, its energy is below zero, so it would form until it had pushed the Fermi level back."]}, "run_times": {"this_property": ["Our DFT code, r²SCAN single point (50 atoms, 16 k-points): 8 s on 16 vCPUs (AMD EPYC).", "Our DFT code, HSE06 single point with band energies (50 atoms, 10 k-points, bands at 3 k-points): 4.5 min on 32 vCPUs (Intel Xeon).", "Our DFT code, r²SCAN single point with band energies (50 atoms, 24 k-points, bands at 4 k-points): 15 s on 16 vCPUs (AMD EPYC).", "Our DFT code, r²SCAN DFPT Γ-point phonons, permittivity and Born charges with their ground state (50 atoms, 16 k-points, further k-points of its own for the field's response): 6.1 min on 16 vCPUs (Intel Xeon).", "pydefect, finite-size charge corrections, 19 runs: 2 to 5 s each on 4 vCPUs (AMD EPYC), summing to 61 s.", "Its runs, timed or not, include those on the perfect crystal, and any on an element, but not those behind its hull of competing phases."]}}